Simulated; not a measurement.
{"series": "added X (19.8 per nm², or 3/2 for each (1×1) cell of the unreconstructed face), on bare Pd(100)", "what_changes": "the halogen X", "about": "These values are gathered from the members' own records, and the series may have further members that aren't given here. A pair of members is compared in the methods that have both. The methods disagree on it if two put it in opposite orders, each by more than any stated margin, and it's otherwise too close to tell if one is within that margin. Signs are counted likewise. A percentage is null where the mean size is within the margin. Agreement between methods doesn't show that they're right.", "quantities": [{"quantity": "the mean energy of 1/2 X₂(g) → X(surface), in eV", "methods_and_checks": ["r²SCAN+rVV10, on the lowest structures that a search on learned potentials and DFT's relaxations found. A mean or a change counts from the starting surface. RPBE and rev-vdW-DF2 are single points on the r²SCAN+rVV10 structures and lattice, and of those only rev-vdW-DF2 has dispersion. The cell keeps the untreated lattice, so a modified layer can be strained. Energies have no zero-point, thermal or spin–orbit terms, and none is a barrier. Against measurements, r²SCAN+rVV10 overbound atoms on metals by a mean 12% of their bonds (28% for halogens), where RPBE erred by 5%, and its shifts of levels were off by 38%. Both missed our marks."], "members": [{"member": "F", "note": "Back bonds broken in the cell: 48. Added atoms that lie beneath a neighbour: 12. Atoms other than H, N, O, S and halogens that lie over 1.2 Å from the starting places that they best match: 8 Pd (up to 3.2 Å; 4 lifted by over 1.5 Å, and at most 3.2). With so many moved, another matching of the atoms could give far fewer broken and new bonds. Its own record lists a doubt.", "r²SCAN+rVV10": -2.24, "RPBE": -1.68, "rev-vdW-DF2": -1.95}, {"member": "Cl", "note": "Back bonds broken in the cell: 55. Added atoms that lie beneath a neighbour: 10. Atoms other than H, N, O, S and halogens that lie over 1.2 Å from the starting places that they best match: 9 Pd (up to 5.9 Å; 8 lifted by over 1.5 Å, and at most 4.4). With so many moved, another matching of the atoms could give far fewer broken and new bonds. New bonds among the surface's own atoms: 3 Pd–Pd. Its own record lists a doubt.", "r²SCAN+rVV10": -1.3, "RPBE": -0.72, "rev-vdW-DF2": -1.1}], "agreement": {"margin": 0.03, "all methods": {"on_each_member's_sign": {"agree": 2, "disagree": 0}, "on_each_pair's_order": {"agree": 1, "disagree": 0}}, "RPBE against r²SCAN+rVV10": {"on_each_member's_sign": {"agree": 2, "disagree": 0}, "on_each_pair's_order": {"agree": 1, "disagree": 0}, "mean_difference": 0.57, "mean_absolute_difference_as_percent_of_the_mean_size": 32.2, "mean_absolute_difference_in_changes_between_members_as_percent_of_their_mean_size": 2.1}, "rev-vdW-DF2 against r²SCAN+rVV10": {"on_each_member's_sign": {"agree": 2, "disagree": 0}, "on_each_pair's_order": {"agree": 1, "disagree": 0}, "mean_difference": 0.245, "mean_absolute_difference_as_percent_of_the_mean_size": 13.8, "mean_absolute_difference_in_changes_between_members_as_percent_of_their_mean_size": 9.6}}}, {"quantity": "the change of the work function, in eV", "methods_and_checks": ["r²SCAN+rVV10, on the lowest structures that a search on learned potentials and DFT's relaxations found. A mean or a change counts from the starting surface. RPBE and rev-vdW-DF2 are single points on the r²SCAN+rVV10 structures and lattice, and of those only rev-vdW-DF2 has dispersion. The cell keeps the untreated lattice, so a modified layer can be strained. Energies have no zero-point, thermal or spin–orbit terms, and none is a barrier. Against measurements, r²SCAN+rVV10 overbound atoms on metals by a mean 12% of their bonds (28% for halogens), where RPBE erred by 5%, and its shifts of levels were off by 38%. Both missed our marks. A rebuilt layer's shift of levels depends on the structure that its search ended in, which all the methods share. In 76 such layers a second search moved it by a mean 22% (0.24 eV) in r²SCAN+rVV10, and by up to 2 eV, with a change of sign. It moved 78 plain overlayers' shifts by a mean 4%, and seven of those by 0.05 to 0.5 eV."], "members": [{"member": "F", "note": "Its own record lists a doubt.", "r²SCAN+rVV10": 1.38, "RPBE": 1.3, "rev-vdW-DF2": 1.2}, {"member": "Cl", "note": "Its own record lists a doubt.", "r²SCAN+rVV10": 0.96, "RPBE": 0.92, "rev-vdW-DF2": 0.72}], "agreement": {"margin": 0.03, "all methods": {"on_each_member's_sign": {"agree": 2, "disagree": 0}, "on_each_pair's_order": {"agree": 1, "disagree": 0}}, "RPBE against r²SCAN+rVV10": {"on_each_member's_sign": {"agree": 2, "disagree": 0}, "on_each_pair's_order": {"agree": 1, "disagree": 0}, "mean_difference": -0.06, "mean_absolute_difference_as_percent_of_the_mean_size": 5.1, "mean_absolute_difference_in_changes_between_members_as_percent_of_their_mean_size": 9.5}, "rev-vdW-DF2 against r²SCAN+rVV10": {"on_each_member's_sign": {"agree": 2, "disagree": 0}, "on_each_pair's_order": {"agree": 1, "disagree": 0}, "mean_difference": -0.21, "mean_absolute_difference_as_percent_of_the_mean_size": 17.9, "mean_absolute_difference_in_changes_between_members_as_percent_of_their_mean_size": 14.3}}}, {"quantity": "the energy to take off Pd(g), in eV", "methods_and_checks": ["r²SCAN+rVV10. Each value is one local removal from the lowest structure that a search found, with ligands from within 5 Å. What stays behind was only relaxed, so a value is an upper bound, and can jump by several eV between members with the atom that was within reach and how well its hole heals. All the methods share those structures, so their agreement doesn't make such a jump a trend in etching. None has been checked against a measurement. RPBE and rev-vdW-DF2 are single points on the r²SCAN+rVV10 structures and lattice, and of those only rev-vdW-DF2 has dispersion. The cell keeps the untreated lattice, so a modified layer can be strained. Energies have no zero-point, thermal or spin–orbit terms, and none is a barrier."], "members": [{"member": "F", "note": "Bonds cut: 7 Pd–Pd and 1 Pd–F. Its own record lists a doubt.", "r²SCAN+rVV10": 4.7, "RPBE": 3.12, "rev-vdW-DF2": 4.27}, {"member": "Cl", "note": "Bonds cut: 2 Pd–Pd and 3 Pd–Cl. Its own record lists a doubt.", "r²SCAN+rVV10": 4.79, "RPBE": 3.11, "rev-vdW-DF2": 4.37}], "agreement": {"margin": 0.03, "all methods": {"on_each_member's_sign": {"agree": 2, "disagree": 0}, "on_each_pair's_order": {"agree": 0, "disagree": 0, "too_close_to_tell": 1}}, "RPBE against r²SCAN+rVV10": {"on_each_member's_sign": {"agree": 2, "disagree": 0}, "on_each_pair's_order": {"agree": 0, "disagree": 0, "too_close_to_tell": 1}, "mean_difference": -1.63, "mean_absolute_difference_as_percent_of_the_mean_size": 34.4, "mean_absolute_difference_in_changes_between_members_as_percent_of_their_mean_size": 111.1}, "rev-vdW-DF2 against r²SCAN+rVV10": {"on_each_member's_sign": {"agree": 2, "disagree": 0}, "on_each_pair's_order": {"agree": 1, "disagree": 0}, "mean_difference": -0.425, "mean_absolute_difference_as_percent_of_the_mean_size": 9.0, "mean_absolute_difference_in_changes_between_members_as_percent_of_their_mean_size": 11.1}}}, {"quantity": "the energy to take off PdX₂(g), in eV", "methods_and_checks": ["r²SCAN+rVV10. Each value is one local removal from the lowest structure that a search found, with ligands from within 5 Å. What stays behind was only relaxed, so a value is an upper bound, and can jump by several eV between members with the atom that was within reach and how well its hole heals. All the methods share those structures, so their agreement doesn't make such a jump a trend in etching. None has been checked against a measurement. RPBE and rev-vdW-DF2 are single points on the r²SCAN+rVV10 structures and lattice, and of those only rev-vdW-DF2 has dispersion. The cell keeps the untreated lattice, so a modified layer can be strained. Energies have no zero-point, thermal or spin–orbit terms, and none is a barrier."], "members": [{"member": "F", "note": "Bonds cut: 8 Pd–Pd and 5 Pd–F. It had 1 of its 2 ligands, but by the net change it left 1 of those behind, and took 2 from other atoms. Its own record lists a doubt.", "r²SCAN+rVV10": 3.73, "RPBE": 1.11, "rev-vdW-DF2": 3.01}, {"member": "Cl", "note": "Bonds cut: 1 Pd–Pd and 4 Pd–Cl. It had 2 of its 2 ligands already. Its own record lists a doubt.", "r²SCAN+rVV10": 3.77, "RPBE": 1.58, "rev-vdW-DF2": 3.35}], "agreement": {"margin": 0.03, "all methods": {"on_each_member's_sign": {"agree": 2, "disagree": 0}, "on_each_pair's_order": {"agree": 1, "disagree": 0}}, "RPBE against r²SCAN+rVV10": {"on_each_member's_sign": {"agree": 2, "disagree": 0}, "on_each_pair's_order": {"agree": 1, "disagree": 0}, "mean_difference": -2.41, "mean_absolute_difference_as_percent_of_the_mean_size": 64.1, "mean_absolute_difference_in_changes_between_members_as_percent_of_their_mean_size": 1075.0}, "rev-vdW-DF2 against r²SCAN+rVV10": {"on_each_member's_sign": {"agree": 2, "disagree": 0}, "on_each_pair's_order": {"agree": 1, "disagree": 0}, "mean_difference": -0.57, "mean_absolute_difference_as_percent_of_the_mean_size": 15.2, "mean_absolute_difference_in_changes_between_members_as_percent_of_their_mean_size": 750.0}}}]}